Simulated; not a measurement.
{"formula": "GaAlAsP", "space_group": "R3m", "property": "surface energy and band edges", "of": {"face": "(1 1 -2 0)", "termination": "GaAlAsP, with GaAlAsP at 1.97 Å beneath it as cut"}, "method": {"name": "r²SCAN on a slab, with HSE06 for the band edges that are marked so", "program": "dft", "known_error": "In our tests on ten faces, ionisation energies were on average 0.4 eV off in HSE06 and 0.8 in r²SCAN, and up to 1.1 and 1.7 too low (MgO), and seven faces' affinities 0.3 and 0.4 eV off on average, and up to 0.9 and 1.2; the surface energy is untested."}, "notes": ["The band edges are the crystal's own, and leave out the face's states in the gap.", "The cut breaks 4.6 Al–As (2.43 Å) and 4.6 Ga–P (2.40 Å) bonds per nm², for the two new faces together.", "The slab is bare and stoichiometric. A learned potential (PET-OMat) chose its cut and starting positions, from which r²SCAN relaxed it, with its middle held. A reconstruction may have been missed.", "The remaining notes are on the crystal's structure and ground state.", "The gap in r²SCAN is typically 20 to 30% too narrow, by our tests."], "values": {"surface_energy_J_per_m2": 0.85, "ionisation_energy_eV": 5.51, "electron_affinity_eV": 3.82, "ionisation_energy_hse06_eV": 5.73, "electron_affinity_hse06_eV": 3.63, "gap_at_face_eV": 1.34, "empty_surface_states_below_conduction_bottom_eV": 0.35, "tensile_surface_stress_averaged_over_directions_N_per_m": 0.6, "outer_atoms_move_out_from_slab_middle_A": {"Ga": -0.49, "Al": -0.4, "As": 0.32, "P": 0.08}}, "structure": {"cell": {"a": 3.937, "c": 19.294}, "sites": [["Ga", "3a", 0, 0, 0], ["Al", "3a", 0, 0, 0.4957], ["As", "3a", 0, 0, 0.8729], ["P", "3a", 0, 0, 0.3728]], "relaxed_in": "r²SCAN", "starting_structure": "a calculated one from the Alexandria database", "slab": {"atoms": 40, "thickness_A": 19.7, "surface_cell": {"a": 6.82, "b": 6.82, "gamma": 109.5}}}, "ground_state": {"method": "r²SCAN", "program": "dft", "energy_above_hull_meV_per_atom": 32, "magnetic_order": "none"}, "run_times": {"this_property": ["The learned potential PET-OMat, first guess at the structure, which DFT may not use (4 atoms): 8 s on 4 vCPUs (AMD EPYC).", "The learned potential PET-OMat, screening and relaxations of candidate slabs, 4 runs (at most 128 atoms): from 29 s (1 face) to 4.0 min (12 faces) on 16 vCPUs (AMD EPYC), summing to 5.8 min.", "r²SCAN relaxation in a fixed cell (28 atoms, 9 k-points, cell with vacuum, 4 steps): 18 s on 16 vCPUs (AMD EPYC).", "r²SCAN relaxation in a fixed cell (28 atoms, 10 k-points, cell with vacuum, 5 steps): 2.4 min on 4 vCPUs (Intel Xeon Platinum 8259CL).", "r²SCAN single point, 5 runs: from 5 s (4 atoms, 156 k-points) to 64 s (28 atoms, 9 k-points, cell with vacuum) on 4 vCPUs, summing to 2.8 min.", "r²SCAN relaxation in a fixed cell, 2 runs (40 atoms, cell with vacuum, 5 steps): 29 s (9 k-points) and 31 s (10 k-points) on 16 vCPUs (AMD EPYC).", "r²SCAN single point, 5 runs (cell with vacuum): from 15 s (40 atoms, 9 k-points) to 60 s (32 atoms, 98 k-points) on 16 vCPUs (AMD EPYC), summing to 2.4 min.", "r²SCAN single point, 7 runs: from 8 s (4 atoms, 144 k-points) to 39 s (4 atoms, 2,156 k-points) on 4 vCPUs (AMD EPYC), summing to 2.5 min.", "r²SCAN single point with band energies, 2 runs (40 atoms, cell with vacuum): 40 s (12 k-points, bands at 21 k-points) and 41 s (9 k-points, bands at 20 k-points) on 16 vCPUs (AMD EPYC).", "r²SCAN single point with band energies (4 atoms, 108 k-points, bands at 1 k-point): 6 s on 4 vCPUs (AMD EPYC).", "HSE06 single point (4 atoms, 108 k-points): 6 s on 16 vCPUs (AMD EPYC).", "HSE06 single point, 2 runs (28 atoms, cell with vacuum): 22 s (4 k-points) and 70 s (8 k-points) on 16 vCPUs (AMD EPYC).", "Together these used 3.9 vCPU-hours.", "These runs were for 4 cuts of its faces together."]}}